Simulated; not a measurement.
{"formula": "CaIr2Si2", "space_group": "I4/mmm", "property": "phonon-limited electrical resistivity", "method": {"name": "Harmonic phonons and their coupling to the electrons by linear response in r²SCAN, without spin–orbit coupling, and then the Boltzmann equation, whose result our own script scales to the converged plasma energy", "program": "dft", "known_error": "In our tests it gave 0.35 to 1.6 times the measured resistivities of 37 compounds, and typically 0.85 times."}, "notes": ["The mesh of phonons stands for a supercell 12 Å wide. The electrons' smearing of 0.4 eV, with which the phonons were calculated, can hide a weak charge-density wave. For the sums over the Fermi surface, the phonons and their coupling were interpolated onto a much denser mesh.", "The resistivity that is given without an axis is the inverse of the conductivity's mean over directions, the mean free path is a mean too, and the plasma energy a root mean square.", "Spin–orbit coupling is left out, which may matter with Ir.", "In our tests on 20 superconductors, λ in r²SCAN was typically 1.5 times the value inferred from experiment."], "caution": "Some of these results are doubtful; see the notes after them.", "structure": {"cell": {"a": 4.087, "c": 9.98}, "sites": [["Ca", "2a", 0, 0, 0], ["Ir", "4d", 0, 0.5, 0.25], ["Si", "4e", 0, 0, 0.3738]], "relaxed_in": "r²SCAN", "starting_structure": "a calculated one from the Open Quantum Materials Database"}, "values": {"resistivity_300K_microohm_cm": 11, "resistivity_by_axis_300K_microohm_cm": {"a": 13, "c": 8.8}, "resistivity_rise_300K_percent_per_K": 0.4, "resistivity_77K_microohm_cm": 1.4, "resistivity_of_8nm_wire_along_best_of_three_axes_300K_microohm_cm": 25, "current_weighted_mean_free_path_300K_nm": 16, "drude_lifetime_300K_fs": 21, "electronic_thermal_conductivity_by_wiedemann_franz_300K_W_per_m_K": 65, "plasma_energy_eV": 4.6, "plasma_energy_by_axis_eV": {"a": 4.2, "c": 5.2}, "root_mean_square_fermi_speed_1e6_m_per_s": 0.73, "states_of_both_spins_at_fermi_level_per_eV_per_atom": 0.25, "electron_phonon_coupling_lambda": 0.21, "transport_electron_phonon_coupling": 0.22, "phonon_energy_below_which_half_of_the_transport_coupling_lies_meV": 20, "phonon_energy_below_which_half_of_the_resistivity_at_77K_lies_meV": 16}, "ground_state": {"method": "r²SCAN", "program": "dft", "energy_above_hull_meV_per_atom": 0, "magnetic_order": "none"}, "notes_on_the_results": {"notes": ["In μΩ cm, the resistivity is 1207 times the transport coupling, λ_tr, over the square of the plasma energy in eV, times 0.90 for how fully 300 K excites the phonons, and times 0.99 for the rest: the current favours the states that scatter least, and the bands change within kT of the Fermi level. The rise with temperature and the value at 77 K are by Ziman's formula, which at 77 K lay 10 to 80% above the full Boltzmann equation in our tests.", "The wire is a square one along c, the best of three directions at right angles, whose walls scatter every electron diffusely. Wires in other directions may differ: in our two tests on cubic metals, they gave up to 7% more in NiAl, and about twice as much in ReO₃.", "The mean free path isn't scaled to the converged plasma energy, and its convergence with the mesh for the Fermi surface wasn't checked. With an eighth of the points on the mesh for the Fermi surface, the resistivity comes out within 1%, and the wire's differs by under 1%. The full mesh's density of states is within 3% of the converged one. The phonons' own mesh wasn't refined. At q = (0.5, 0, 0.5) in the reciprocal axes of the cell that is given, where a distortion would double the primitive cell, the phonons are merely interpolated, so an instability there could be missed."]}, "run_times": {"this_property": ["r²SCAN single point, 2 runs (5 atoms): 7 s (128 k-points) and 9 s (1,125 k-points) on 4 vCPUs (Intel Xeon).", "r²SCAN relaxation (5 atoms, 512 k-points, 5 steps): 15 s on 4 vCPUs (Intel Xeon).", "r²SCAN DFPT electron–phonon coupling with its ground state, Boltzmann resistivity and Eliashberg equations (5 atoms, 432 k-points, 16-point q-mesh, 16,000-point fine k- and q-mesh): 87 min on 16 vCPUs (Intel Xeon).", "Together these used 23 vCPU-hours."]}}